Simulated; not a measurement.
{"formula": "Hf6Co16Si7", "space_group": "Fm-3m", "property": "electric field gradients and quadrupole couplings", "method": {"name": "r²SCAN", "program": "dft", "known_error": "In our tests on 74 crystals, none a known magnet or with a U, 83 quadrupole couplings lay typically 10% from the measured ones, but small ones can be far off, and in four salts with nearly degenerate d orbitals Fe's Mössbauer splittings were mostly 1.6 to 3 times too large."}, "notes": ["The gradients are for atoms at rest. Vzz is the tensor's principal value of largest size. A coupling is the size of eQVzz/h, for the isotope's tabulated quadrupole moment Q (Stone, IAEA, INDC(NDS)-0833, 2021). A site's number counts its element's sites in the structure's order.", "Spin–orbit coupling is left out, which can move the gradients at and beside Hf. In our tests it moved some heavy elements' by next to nothing, and Bi's in Bi₂Se₃ by over half.", "The gradients are those of the magnetic state, whose order, uneven filling of the orbitals or slight distortion can give a site a gradient or an asymmetry that the structure's symmetry forbids. Where it makes a site's atoms differ, the largest is given. An NQR line leaves out the hyperfine field of that order, which would split it.", "The remaining notes are on the crystal's structure and ground state.", "r²SCAN can give a metal moments that are too large, or that the real one lacks, and can choose the wrong order."], "structure": {"cell": {"a": 11.3}, "sites": [["Hf", "24e", 0.293, 0, 0], ["Co", "32f", 0.1197, 0.1197, 0.1197], ["Co", "32f", 0.3272, 0.3272, 0.3272], ["Si", "4a", 0, 0, 0], ["Si", "24d", 0, 0.25, 0.25]], "relaxed_in": "r²SCAN", "starting_structure": "a calculated one from the Materials Project"}, "values": {"sites": {"Hf": {"Vzz_1e21_V_per_m2": 11.5, "asymmetry": 0.0, "isotope": "177Hf", "quadrupole_coupling_size_MHz": 933, "highest_NQR_line_MHz": 200}, "Co1": {"Vzz_1e21_V_per_m2": 0.57, "asymmetry": 0.0, "Vzz_axis": "along ⟨111⟩ (towards a neighbouring Si)", "isotope": "59Co", "quadrupole_coupling_size_MHz": 5.77, "highest_NQR_line_MHz": 1.24}, "Co2": {"Vzz_1e21_V_per_m2": 1.35, "asymmetry": 0.0, "Vzz_axis": "along ⟨111⟩", "isotope": "59Co", "quadrupole_coupling_size_MHz": 13.7, "highest_NQR_line_MHz": 2.93}, "Si1": {"Vzz_1e21_V_per_m2": 0.0}, "Si2": {"Vzz_1e21_V_per_m2": -2.38, "asymmetry": 0.74}}}, "ground_state": {"method": "r²SCAN", "program": "dft", "energy_above_hull_meV_per_atom": 0, "magnetic_order": "antiferromagnetic"}, "notes_on_the_results": {"notes": ["By Löwdin's projections, Co1's d orbitals hold 7.94 electrons, and dxy + dx²−y² − (dxz + dyz)/2 − dz² is +0.06, with z along the axis of Vzz; Co2's d orbitals hold 7.91 electrons, and dxy + dx²−y² − (dxz + dyz)/2 − dz² is −0.01, with z along the axis of Vzz. These counts move charge from anions to cations, so they compare only between sites with like neighbours, and to about 0.03 electron. A positive imbalance makes Vzz more positive, but uneven p orbitals, which aren't counted, often outweigh it.", "At Hf and Si2, a coarser mesh of k-points may change the gradient by up to a quarter, or by 0.04 × 10²¹ V/m² where it is small."]}, "run_times": {"this_property": ["r²SCAN single point with electric field gradients, 2 runs (29 atoms, spin-polarised): 1.8 min (7×7×7 k-mesh) and 1.8 min (6×6×6 k-mesh) on 16 vCPUs (AMD EPYC).", "r²SCAN single point (29 atoms, 7×7×7 k-mesh, spin-polarised): 2.0 min on 16 vCPUs (AMD EPYC).", "Together these used 88 vCPU-minutes."]}}